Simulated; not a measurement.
{"formula": "Co3GaSn5", "space_group": "C2/m", "property": "orbital make-up of the electronic states", "method": {"name": "r²SCAN, with Löwdin's projections of the states", "program": "our DFT code", "known_error": "In our tests on 61 crystals, our DFT code and VASP agreed within 0.05 eV on a centre and 1 point on a share nine times in ten, but another choice of orbitals often changes a share by 10 to 60% of itself, and typically moves a centre by 0.1 eV, or by 0.3 for an early metal's d and 0.7 for a metal's p."}, "notes": ["Our DFT code projects the states on free atoms' orbitals, made orthogonal by Löwdin's method, and our own script averages over energy, so counts and shares are approximate.", "A shell's centre is the mean energy of the middle 80% of its filled states, over all its element's atoms, and its marks are the means around their 10% and 90% points. Its count includes its share of the bonds, so a formally empty shell has one too.", "Energies are from the Fermi level, and states are counted down to −12 eV, or −17 for Ga 4s, Ga 4p, Sn 5s and Sn 5p. A shell may have gaps between its marks, so its centre is a mean and needn't be a level. Weight in a distant band can pull a mark far out, and the centre too.", "Densities of states are of both spins, and are converged to about 5%, except beside narrow peaks and in dips. Those at the Fermi level are averaged over about 0.1 eV, so beside a steep edge they take in its tail.", "The rest of the states lies in shells that aren't named, such as most elements' outer s, or in no orbital, as between the atoms. Most metals' empty p shells aren't projected on, so their neighbours' counts and shares take in part of that weight.", "These states are calculated without spin–orbit coupling, which would split Sn 5p.", "The remaining notes are on the crystal's structure and ground state.", "r²SCAN puts the magnetic metals Cr, Fe and Co too low in energy beside many of their compounds, so one that has been made can seem unstable, most of all where that element is among its competing phases. r²SCAN puts grey tin, the reference for Sn, about 0.1 eV per atom too far below white tin, the metal (against the real difference in Mehl et al., arXiv:2010.07168). So a metal's formation energy can be about 0.1 eV too high for each Sn atom, as our fit to measured intermetallics also finds, with a wide scatter. That changes its energy above the hull only where elemental Sn is a competing phase.", "r²SCAN can give a metal moments that are too large, or that the real one lacks, and can choose the wrong order."], "values": {"filled_shells": {"Co 3d": {"electrons_per_atom": 8.0, "centre_eV": -1.77, "lower_mark_eV": -3.2, "upper_mark_eV": -0.8}, "Ga 4s": {"electrons_per_atom": 1.4, "centre_eV": -5.59, "lower_mark_eV": -8.3, "upper_mark_eV": -2.3}, "Ga 4p": {"electrons_per_atom": 2.0, "centre_eV": -3.01, "lower_mark_eV": -8.4, "upper_mark_eV": -0.6}, "Sn 5s": {"electrons_per_atom": 1.5, "centre_eV": -7.12, "lower_mark_eV": -9.7, "upper_mark_eV": -3.2}, "Sn 5p": {"electrons_per_atom": 2.5, "centre_eV": -3.07, "lower_mark_eV": -7.6, "upper_mark_eV": -0.8}}, "states_at_the_fermi_level_per_eV_per_atom": 0.23, "mean_states_per_eV_per_atom_in_ranges_from_the_fermi_level": {"−1.5 to 0 eV": 1.05, "−0.3 to 0 eV": 0.34, "0 to 0.3 eV": 0.22, "0 to 1.5 eV": 0.42}, "shares_at_the_fermi_level_percent": {"Co 3d": 41, "Sn 5p": 39, "Ga 4p": 10, "Sn 5s": 5, "Ga 4s": 1, "the rest": 4}, "states_at_the_fermi_level_per_eV_per_atom_of_its_element": {"Co 3d": 0.28, "Ga 4s": 0.027, "Ga 4p": 0.2, "Sn 5s": 0.021, "Sn 5p": 0.16}}, "structure": {"cell": {"a": 10.838, "b": 8.725, "c": 9.193, "beta": 121.56}, "sites": [["Co", "2a", 0, 0, 0], ["Co", "2c", 0, 0, 0.5], ["Co", "4i", 0.304, 0, 0.3096], ["Co", "4i", 0.3381, 0, 0.8272], ["Ga", "4i", 0.0849, 0, 0.3057], ["Sn", "4g", 0, 0.281, 0], ["Sn", "4i", 0.2316, 0, 0.0077], ["Sn", "4i", 0.437, 0, 0.6321], ["Sn", "8j", 0.1706, 0.2182, 0.6568]], "relaxed_in": "r²SCAN", "starting_structure": "a calculated one from the Alexandria database"}, "ground_state": {"method": "r²SCAN", "program": "our DFT code", "energy_above_hull_meV_per_atom": 123, "magnetic_order": "ferromagnetic"}, "notes_on_the_results": {"notes": ["Within 1.5 eV of the Fermi level the density of states, per eV and atom and averaged over about 0.1 eV, is highest (1.91) at −1.30 eV. It stays above half of that from −2.53 to −0.78 eV, which reaches beyond those 1.5 eV. Within 1.5 eV of the Fermi level it is lowest (0.20) at +0.10 eV."]}, "run_times": {"this_property": ["Our DFT code, r²SCAN single point with density of states (18 atoms, 6×6×6 k-mesh, 11×11×11 k-mesh for the density of states, spin-polarised): 5.6 min on 16 vCPUs (AMD EPYC)."]}}